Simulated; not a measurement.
{"formula": "BaFe(SeO4)2", "space_group": "P-1", "property": "lattice thermal conductivity", "of": {"temperature_K": 600}, "method": {"name": "the phonons' Boltzmann equation with three-phonon, four-phonon and isotope scattering but none by spins, and wave-like tunnelling between branches, on forces from r²SCAN+U", "program": "The DFT code, phono3py 4.13 and FourPhonon 1.3, with our own scripts for the force constants", "known_error": "In our test of r²SCAN near 300 K on 7 crystals with such strongly damped phonons, it was typically a factor of 1.4 from the measured value, and mostly too low. None of those was a metal or a magnet, or held hydrogen."}, "notes": ["The crystal is taken as perfectly ordered, and any mixing of its elements on one kind of site, as in a solid solution, would usually lower the conductivity, and greatly if their masses differ widely.", "The conductivity is a mean over directions, for the perfect lattice as it is at 0 K, whether or not that survives to this temperature.", "The force constants were fitted to the forces in 142 randomly displaced supercells, with Born charges found by perturbation theory with PBEsol+U, on the crystal as relaxed in that, with a U of 3.5 eV on Fe.", "The forces are those of the ferromagnetic state that was calculated, at 0 K. Heat that the spins carry is left out, and so is their scattering of phonons. That scattering would lower the lattice's part, above all where the spins are disordered. In our test at 300 K, MnF₂, MnO and MnTe, and NiO and Fe₂O₃ with a U, came out at 0.7 to 1.4 times their measured conductivities, but Cr₂O₃ at 3.4 times.", "The strongest bonds set the cubic forces' share, which says little of a loosely held atom.", "The carriers' medians are weighted by the heat that each mode carries, and that of the free path needn't be the product of the other two. These medians follow whichever modes still carry the heat, so more scattering can raise them.", "Branches are counted from the lowest at each wavevector.", "The phonons' mesh has 847 wavevectors, and a listed mode's share of the heat is that of all its equivalent wavevectors together. The modes nearest Γ also stand for the longer waves that the mesh misses, so their shares, and those of the lowest frequencies, depend on the mesh. The four-phonon rates are sampled at random, so the lifetime and share of a mode that is scattered mostly that way can be far off.", "Tunnelling between branches is in the conductivity, and is left out of the shares of the heat and of the medians.", "The heat capacity and the diffusivity too are the vibrations' alone.", "Wavevectors q are in the reciprocal axes of the conventional cell.", "The remaining notes are on the crystal's structure and ground state.", "The crystal's structure is within 0.1 Å of space group R-3.", "In our tests on oxides, the gap in r²SCAN with a U missed measured ones by 0.5 eV on average, and was about as often too wide as too narrow.", "r²SCAN+U can choose the wrong magnetic order, or give one to a crystal that really has none.", "With a U, an order of the d orbitals can distort a crystal far more than it really does."], "caution": "Some of these results are doubtful; see the notes after them.", "structure": {"cell": {"a": 5.038, "b": 5.061, "c": 8.101, "alpha": 108.05, "beta": 90.21, "gamma": 119.64}, "sites": [["Ba", "1a", 0, 0, 0], ["Fe", "1f", 0.5, 0, 0.5], ["Se", "2i", 0.2426, 0.4868, 0.729], ["O", "2i", 0.0949, 0.8609, 0.3303], ["O", "2i", 0.2263, 0.7608, 0.6674], ["O", "2i", 0.3161, 0.6322, 0.9476], ["O", "2i", 0.4676, 0.5615, 0.3317]], "relaxed_in": "r²SCAN+U (U = 2.5 eV on Fe)", "starting_structure": "a calculated one from the Alexandria database"}, "values": {"conductivity_W_per_m_K": 1.2, "conductivity_by_axis_W_per_m_K": {"a": 1.4, "b": 1.4, "c": 0.99}, "principal_conductivities_W_per_m_K": [0.97, 1.3, 1.4], "isotopically_pure_conductivity_W_per_m_K": 1.2, "conductivity_in_100_nm_grains_W_per_m_K": 1.1, "conductivity_by_axis_within_one_100_nm_grain_W_per_m_K": {"a": 1.3, "b": 1.3, "c": 0.93}, "frequency_below_which_heat_is_carried_in_100_nm_grains_cm-1": {"50%": 55, "90%": 199}, "percent_of_heat_by_the_lowest_three_branches_in_100_nm_grains": 63, "lattice_thermal_diffusivity_mm2_per_s": 0.45, "isochoric_heat_capacity_MJ_per_m3_K": 2.7, "heat_carriers": {"median_free_path_nm": 4.9, "median_speed_km_per_s": 2.3, "median_lifetime_ps": 1.8, "percent_of_heat_capacity_that_carries_half_the_heat": 1.0}, "frequency_below_which_heat_is_carried_cm-1": {"50%": 50, "90%": 186}, "percent_of_heat_by_frequency_cm-1": {"0 to 50": 50, "50 to 100": 27, "100 to 150": 9, "150 to 200": 4, "200 to 250": 3, "250 to 300": 1, "300 to 350": 1, "over 350": 4}, "percent_of_heat_by_branch": {"1": 23, "2": 23, "3": 21, "4": 6, "5": 5, "6": 3, "7 to 36": 19}, "modes_that_carry_the_most_heat": [{"branch": 3, "at": "q = (0, 0, 1/7)", "equivalent_wavevectors": 2, "frequency_cm-1": 22, "speed_km_per_s": 3.5, "lifetime_ps": 12, "percent_of_heat": 1.9}, {"branch": 2, "at": "q = (1/11, −1/11, 0)", "equivalent_wavevectors": 2, "frequency_cm-1": 19, "speed_km_per_s": 3.1, "lifetime_ps": 14, "percent_of_heat": 1.8}, {"branch": 3, "at": "q = (0, 1/11, 0)", "equivalent_wavevectors": 2, "frequency_cm-1": 32, "speed_km_per_s": 4.2, "lifetime_ps": 7.0, "percent_of_heat": 1.6}, {"branch": 2, "at": "q = (1/11, 0, 0)", "equivalent_wavevectors": 2, "frequency_cm-1": 19, "speed_km_per_s": 2.8, "lifetime_ps": 15, "percent_of_heat": 1.6}, {"branch": 3, "at": "q = (1/11, −1/11, 0)", "equivalent_wavevectors": 2, "frequency_cm-1": 35, "speed_km_per_s": 4.9, "lifetime_ps": 4.7, "percent_of_heat": 1.5}, {"branch": 2, "at": "q = (0, 1/11, −1/7)", "equivalent_wavevectors": 2, "frequency_cm-1": 16, "speed_km_per_s": 2.4, "lifetime_ps": 18, "percent_of_heat": 1.4}, {"branch": 3, "at": "q = (1/11, 0, 0)", "equivalent_wavevectors": 2, "frequency_cm-1": 34, "speed_km_per_s": 4.8, "lifetime_ps": 4.5, "percent_of_heat": 1.4}, {"branch": 1, "at": "q = (0, 1/11, −1/7)", "equivalent_wavevectors": 2, "frequency_cm-1": 15, "speed_km_per_s": 2.4, "lifetime_ps": 18, "percent_of_heat": 1.4}], "heat_capacity_weighted_anharmonic_linewidth_percent_of_frequency": 7.2, "cubic_forces_at_classical_thermal_displacements_percent_of_harmonic": 23, "four_phonon_percent_of_heat_carrying_phonons_scattering": 17, "tunnelling_percent_of_conductivity": 36}, "ground_state": {"method": "r²SCAN+U", "program": "dft", "energy_above_hull_meV_per_atom": 66, "magnetic_order": "ferromagnetic", "kind_of_order_is_decided_in_this_method": false}, "notes_on_the_results": {"notes": ["Those differ slightly, which adds to the error of any difference between the runs, and can by itself fail a check.", "The direction of the lowest principal value lies 8° from the normal to a and b.", "The conductivity would be 16% higher without four-phonon scattering, and unchanged in the relaxation-time approximation.", "Our own correction for the longest sound waves, which phono3py's mesh samples poorly, gives 8% of the conductivity.", "The grains' walls are taken to scatter every phonon. The conductivity in grains includes 0.44 W/(m K) of tunnelling, which was calculated again with the walls' scattering added to the modes' widths. The values by axis within one grain include tunnelling.", "Tunnelling isn't calculated again for the mean values without four-phonon scattering and with one isotope of each element, but is held at 0.44 W/(m K).", "By the fitted force constants, the lowest optical mode at Γ is 86 cm⁻¹, with 63% of its kinetic energy on Ba and 18% on O; and the lowest mode of the waves that double the cell, at q = (0, 1/2, 0), is 46 cm⁻¹, with 57% of its kinetic energy on Ba, 19% on Se and 16% on O. A mode can be low because its atoms are heavy, so these shares needn't show which atom is held most loosely.", "At 600 K its phonons are strongly damped. Heat then also shifts their frequencies, which is left out, and can change the value by a third or more.", "A separate calculation of its harmonic spectrum, by frozen waves, found no imaginary mode at its own wavevectors.", "The remaining notes are on the crystal's structure and ground state.", "The crystal's relaxation began in space group R-3 with 12 atoms in the primitive cell, and didn't keep that symmetry.", "The magnetic order is undecided, since the lowest states are too close to rank with confidence.", "The gap depends on the order: in r²SCAN+U and on the same k-points, another state, with opposed spins and no net moment, has a gap that is 0.07 eV wider."]}, "run_times": {"this_property": ["Drawing of randomly displaced supercells: 2 s on 4 vCPUs (AMD EPYC).", "r²SCAN+U single point, 136 runs (spin-polarised): from 13 s (36 atoms, 2×2×2 k-mesh) to 3.4 min (60 atoms, 12 k-points) on 16 vCPUs, summing to 2.3 h.", "r²SCAN+U single point, 8 runs (36 atoms, 6 k-points, spin-polarised): 57 s to 2.3 min each on 4 vCPUs (AMD EPYC), summing to 11 min.", "r²SCAN+U single point, 2 runs (60 atoms, spin-polarised): 8.1 min (4 k-points) and 28 min (2×2×2 k-mesh) on 16 vCPUs (AMD EPYC).", "PBEsol+U single point, 4 runs (12 atoms, spin-polarised): from 11 s (32 k-points, light settings) to 20 s (60 k-points) on 4 vCPUs (AMD EPYC), summing to 61 s.", "PBEsol+U search for the lowest filling of the orbitals, 2 runs (12 atoms, 18 k-points, spin-polarised, light settings): 14 to 71 s each on 4 vCPUs (AMD EPYC).", "PBEsol+U relaxation, 2 runs (12 atoms, spin-polarised): 18 s (60 k-points, 8 steps) and 32 s (256 k-points, 2 steps) on 16 vCPUs (AMD EPYC).", "PBEsol+U single point with band energies, 2 runs (12 atoms, 256 k-points, spin-polarised): 17 s (bands at 29 k-points) and 23 s (bands at 194 k-points) on 16 vCPUs (AMD EPYC).", "PBEsol+U DFPT permittivity and Born charges with their ground state (12 atoms, 108 k-points, further k-points of its own for the field's response, spin-polarised): 2.3 min on 16 vCPUs (AMD EPYC).", "phono3py and FourPhonon, phonon Boltzmann transport with three-phonon scattering and randomly sampled four-phonon processes, after a fit of force constants to given forces (12 atoms, 847 three-phonon q-points): 12 min on 16 vCPUs (AMD EPYC).", "Together these used 51 vCPU-hours."]}}